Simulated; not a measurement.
{"formula": "Rh8Al", "space_group": "I4/mmm", "property": "Bader charges", "method": {"name": "r²SCAN, with Bader's analysis of the density", "program": "our DFT code", "known_error": "In our tests on over 100 crystals, our DFT code's and VASP's mean charges of an element differed by 0.01 e in the median, and by about 0.3 e at most, in perchlorates, where our DFT code's match a calculation with all the electrons."}, "notes": ["Sites are numbered by element in the order of the structure's list, and are given only where an element's atoms differ by 0.05 e or more.", "A Bader charge is not an oxidation state: in a salt it's usually smaller, and in an alloy it also counts how the atoms share the space.", "Our own script averages the atoms' charges, and gives any maximum of the density on a bond between two like atoms of a non-metal or metalloid to those atoms.", "Electrons between the atoms, as in an electride, count as an atom's unless the density has a maximum there."], "caution": "The crystal's structure or ground state is in some doubt; see the notes after the results.", "values": {"mean_charges_e": {"Rh": -0.26, "Al": 2.05}, "charges_of_unlike_sites_e": {"Rh1": -0.31, "Rh2": -0.2}, "mean_basin_volumes_Å3": {"Rh": 14.8, "Al": 5.3}}, "structure": {"cell": {"a": 8.06, "c": 3.807}, "sites": [["Rh", "8h", 0.3332, 0.3332, 0], ["Rh", "8i", 0.332, 0, 0], ["Al", "2a", 0, 0, 0]], "relaxed_in": "r²SCAN", "starting_structure": "a calculated one from the Open Quantum Materials Database"}, "ground_state": {"method": "r²SCAN", "program": "our DFT code", "energy_above_hull_meV_per_atom": 72, "magnetic_order": "ferromagnetic", "kind_of_order_is_decided_in_this_method": false}, "notes_on_the_results": {"notes": ["The remaining notes are on the crystal's structure and ground state.", "The magnetic order is undecided, since the lowest states are too close to rank with confidence. DFT often gives a metal weak moments that the real one lacks, so this one's may not be real."]}, "run_times": {"this_property": ["Our DFT code, r²SCAN single point with Bader charges (9 atoms, 648 k-points, spin-polarised): 96 s on 4 vCPUs (AMD EPYC)."]}}